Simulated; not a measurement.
{"formula": "Mn2Ga2Sn", "space_group": "C2/m", "property": "magnetic moments under pressure", "method": {"name": "r²SCAN, from cells of slightly less and more volume with the shape and atoms relaxed, at 0 K", "program": "dft", "known_error": "In our tests of r²SCAN on three strongly magnetic metals, the net moment's fall with pressure was within 12% of the measured one in two of them, but three times too small in YFe₂, and in 29 crystals whose d ln m/d ln V was 1 or more, another meta-GGA found no magnetic order in half, and typically differed by a factor of two in the rest."}, "notes": ["r²SCAN can give V, Cr or Mn moments that are too large, or that the real metal lacks, and may then make it far too soft. In one test, on ten metals in which a third or more of the atoms were of those elements and had at least 1 μB, three bulk moduli were 24 to 43% below the measured ones, and the rest within 18%.", "The values leave out spin–orbit coupling.", "The remaining notes are on the crystal's structure and ground state.", "r²SCAN puts grey tin, the reference for Sn, about 0.1 eV per atom too far below white tin, the metal (against the real difference in Mehl et al., arXiv:2010.07168). So a metal's formation energy can be about 0.1 eV too high for each Sn atom, as our fit to measured intermetallics also finds, with a wide scatter. That changes its energy above the hull only where elemental Sn is a competing phase.", "A non-collinear magnetic order, of which none was calculated, may be lower.", "r²SCAN can give a metal moments that are too large, or that the real one lacks, and can choose the wrong order.", "r²SCAN's large moments on Mn made several metals' volumes over 5% too large in our tests."], "caution": "The crystal's structure or ground state is in some doubt; see the notes after the results.", "values": {"log_moment_slope_with_log_volume": 0.94, "hydrostatic_bulk_modulus_GPa": 61.5}, "structure": {"cell": {"a": 8.183, "b": 4.295, "c": 5.103, "beta": 94.6}, "sites": [["Mn", "4i", 0.3304, 0, 0.1343], ["Ga", "4i", 0.3359, 0, 0.6298], ["Sn", "2a", 0, 0, 0]], "relaxed_in": "r²SCAN", "starting_structure": "a guess, made by putting other elements into a known structure and scaling its cell"}, "ground_state": {"method": "r²SCAN", "program": "dft", "energy_above_hull_meV_per_atom": 168, "magnetic_order": "antiferromagnetic"}, "notes_on_the_results": {"notes": ["With 2% less and more volume (steps of 0.02 in ln V), and the shape and atoms relaxed, in the same magnetic order, the pressure changes by +1.28 and −1.18 GPa, which is a bulk modulus of 61.5 GPa. Each 1% of volume changes a by 0.42%, b by 0.29% and c by 0.28%, and the angles too.", "The integral of the spin density's size, which is 1.55 μB per atom, changes by −1.93% when squeezed and by +1.84% when stretched, so d ln m/d ln V is 0.94.", "The remaining notes are on the crystal's structure and ground state.", "The crystal's relaxation began in space group P-3m1 with 5 atoms in the primitive cell, and didn't keep that symmetry.", "Against the structure on which the magnetic orders were first compared, the lowest one's relaxation strains the crystal by up to 8.1% and shifts atoms by up to 0.04 Å."]}, "run_times": {"this_property": ["r²SCAN relaxation in a fixed cell, 9 runs (10 atoms, 480 k-points, spin-polarised): from 24 s (2 steps) to 39 s (4 steps) on 16 vCPUs (AMD EPYC), summing to 4.3 min."]}}